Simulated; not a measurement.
{"formula": "CdZnO2", "space_group": "Pmn2_1", "property": "band gap under pressure", "method": {"name": "r²SCAN, from cells of slightly less and more volume with the shape and atoms relaxed, at 0 K", "program": "dft", "known_error": "In our tests of r²SCAN on nine mostly stiff crystals without moments, the gap's dE/d ln V was on average 1.0 eV from the measured one and its dE/dP 7 meV per GPa, though a soft crystal's error per GPa can be many times that."}, "notes": ["The remaining notes are on the crystal's structure and ground state.", "The gap of an oxide of Zn, Cd, In or tetravalent Sn in r²SCAN is often half the real one."], "caution": "Some of these results are doubtful; see the notes after them.", "structure": {"cell": {"a": 3.366, "b": 6.925, "c": 4.734}, "sites": [["Cd", "2a", 0, 0.1399, 0], ["Zn", "2a", 0, 0.6143, 0.0076], ["O", "2a", 0, 0.3991, 0.7321], ["O", "2a", 0, 0.8571, 0.7968]], "relaxed_in": "r²SCAN", "starting_structure": "a calculated one from the Alexandria database"}, "values": {"gap_slope_with_pressure_meV_per_GPa": -1.6, "gap_slope_with_log_volume_eV": 0.19, "least_direct_gap_slope_with_log_volume_eV": 0.19, "hydrostatic_bulk_modulus_GPa": 122}, "ground_state": {"method": "r²SCAN", "program": "dft", "energy_above_hull_meV_per_atom": 66, "band_gap_eV": 0.38, "magnetic_order": "none"}, "notes_on_the_results": {"notes": ["With 1% less and more volume (steps of 0.01 in ln V), and the shape and atoms relaxed, the pressure changes by +1.24 and −1.19 GPa, which is a bulk modulus of 122 GPa. Each 1% of volume changes a by 0.32%, b by 0.13% and c by 0.55%.", "The r²SCAN gap changes by −2 meV when squeezed and by +2 meV when stretched, so dE/d ln V is 0.19 eV and dE/dP is −1.6 meV per GPa.", "The gap stays direct, so the least direct gap has nearly the same slope.", "A slope of under 1 eV in the volume is within the method's error, so even its sign is unsure.", "The remaining notes are on the crystal's structure and ground state.", "Another structure of this formula, one from Alexandria in space group Pna2_1, lies 25 meV per atom below the crystal."]}, "run_times": {"this_property": ["r²SCAN relaxation in a fixed cell, 8 runs (8 atoms, 336 k-points): from 8 s (2 steps) to 20 s (5 steps) on 16 vCPUs (AMD EPYC), summing to 99 s.", "r²SCAN single point with band energies, 3 runs (8 atoms, 210 k-points, bands at 67 k-points): 20 to 22 s each on 4 vCPUs (AMD EPYC), summing to 62 s.", "Together these used 31 vCPU-minutes."]}}